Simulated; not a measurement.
{"formula": "C22H16Cl2N6O4", "space_group": "P-1", "property": "band gap", "method": {"name": "HSE06, without phonons or spin–orbit coupling, but for the values that name the coupling", "program": "dft", "known_error": ""}, "notes": ["HSE06's band edges were sought on its k-mesh, at points where the ground state's bands lie at or near their edges, and where its own levels pointed to a narrower gap. So a place that symmetry doesn't fix is usually taken from those bands, and is only rough.", "Coordinates of k are in the reciprocal axes of the conventional cell."], "values": {"band_gap_eV": 2.32, "gap_type": "indirect", "valence_top_at": "zone-boundary point k = (0.5, 0, −0.5)", "conduction_bottom_at": "zone-boundary point k = (0, 0, 0.5)", "least_direct_gap_eV": 2.47, "least_direct_gap_at": "near k = (0.2, 0, −0.44)", "band_gap_with_spin_orbit_eV": 2.33}, "structure": {"cell": {"a": 3.742, "b": 10.765, "c": 13.521, "alpha": 105.92, "beta": 90.2, "gamma": 92.1}, "sites": [["C", "2i", 0.0693, 0.369, 0.4989], ["C", "2i", 0.1226, 0.5504, 0.417], ["C", "2i", 0.1924, 0.4252, 0.4132], ["C", "2i", 0.1945, 0.1304, 0.7625], ["C", "2i", 0.2252, 0.1043, 0.9371], ["C", "2i", 0.2436, 0.0771, 0.6581], ["C", "2i", 0.2933, 0.6005, 0.8877], ["C", "2i", 0.2698, 0.0557, 0.8292], ["C", "2i", 0.2889, 0.6246, 0.998], ["C", "2i", 0.3697, 0.9531, 0.6244], ["C", "2i", 0.3923, 0.931, 0.7888], ["H", "2i", 0.1491, 0.6756, 0.8661], ["H", "2i", 0.0988, 0.227, 0.7929], ["H", "2i", 0.1667, 0.5059, 0.8519], ["H", "2i", 0.1866, 0.1323, 0.6042], ["H", "2i", 0.4142, 0.9069, 0.5438], ["H", "2i", 0.415, 0.2564, 0.3429], ["H", "2i", 0.4557, 0.8714, 0.8389], ["H", "2i", 0.5669, 0.6014, 0.861], ["O", "2i", 0.1389, 0.2565, 0.4921], ["O", "2i", 0.3638, 0.3508, 0.3379], ["N", "2i", 0.1883, 0.1425, 0.0249], ["N", "2i", 0.2839, 0.6437, 0.0863], ["N", "2i", 0.4428, 0.8819, 0.6885], ["Cl", "2i", 0.2551, 0.6156, 0.32]], "relaxed_in": "r²SCAN+rVV10", "starting_structure": "a measured one from the Crystallography Open Database"}, "ground_state": {"method": "r²SCAN+rVV10", "program": "dft", "energy_above_hull_meV_per_atom": 348, "band_gap_eV": 1.54, "magnetic_order": "none"}, "notes_on_the_results": {"notes": ["The gap with spin–orbit coupling is HSE06's, plus the 0.01 eV that the coupling adds to the gap in r²SCAN on this structure.", "The remaining notes are on the crystal's structure and ground state.", "Its volume ends 6% smaller than in the measured structure from which it began. The calculation leaves out thermal and zero-point expansion."]}, "run_times": {"this_property": ["HSE06 single point with band energies (50 atoms, 20 k-points, bands at 7 k-points): 20 s on 32 vCPUs (AMD EPYC).", "r²SCAN single point, 2 runs (50 atoms): 5 s (20 k-points) and 14 s (84 k-points) on 16 vCPUs (AMD EPYC).", "r²SCAN single point with band energies, 2 runs (50 atoms, 20 k-points): 13 s (bands at 91 k-points) and 25 s (bands at 61 k-points) on 16 vCPUs.", "r²SCAN+SOC single point with band energies (50 atoms, 20 k-points, with a search for the band edges over many further k-points): 37 s on 16 vCPUs (AMD EPYC).", "Together these used 36 vCPU-minutes.", "Of these, the runs added for a study of the band edges with spin–orbit coupling (methods run: r²SCAN, r²SCAN+SOC) used 25 vCPU-minutes.", "A calculation may also rest on runs that weren't added for it."]}}